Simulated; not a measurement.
{"formula": "Pr3Ga3Ge2O10S3", "space_group": "P-62c", "property": "relaxed structure and ground state", "method": {"name": "LDA", "program": "our DFT code", "in_general": "The crystal is relaxed with density functional theory in our DFT code, a plane-wave PAW code, using LDA, the local density approximation, with spin. DFT starts from a learned potential's guess (PET-MAD or PET-OMat) where that lies near the starting structure, and from the starting structure too where the guess goes far. A few collinear magnetic orders are tried wherever a moment survives, and the relaxation keeps the starting symmetry unless such an order lowers it. All this is at 0 K, for perfectly ordered crystals, without zero-point energy, spin–orbit coupling, a Hubbard U or long-range dispersion forces.", "caveats": ["Holding 4f in the core can leave false steps in formation energy against La and Lu, which keep it in the valence. We haven't measured them in LDA. A frozen 4f shell overstates the lanthanides' contraction. In our r²SCAN tests against measured cells, insulators' volumes were typically 2% too large with Pr or Nd and 1 to 2% too small with Dy to Tm, against 0.5% too large with Y, La or Lu.", "Pr's filled 4f level can really lie above the anions' bands, and narrow the gap greatly. Pr₂O₃'s measured optical gap is 3.9 eV (quoted by Boust et al., arXiv:2110.00400), while in our test HSE06 gave 5.3 with that shell frozen.", "Its PAW files were made for PBE, and in tests two programs' LDA formation energies typically differed by 0.01 eV per atom, and by 0.02 in oxides.", "The starting structure is from Yan et al., Dalton Transactions, 2025, doi:10.1039/d5dt01100k, with one misprinted coordinate corrected.", "Our PAW files hold the 4f electrons of Pr in the core, as those of a trivalent ion, so its 4f moments and levels are left out unless a method treats that shell by name."]}, "notes": ["Pr is calculated as trivalent, with its 4f electrons held in the core, so their moment and levels are left out. Its PAW file is pslibrary's, regenerated by Quantum ESPRESSO 7.5's atomic code with an added f projector that was set by agreement with VASP."], "structure": {"cell": {"a": 9.947, "c": 7.308}, "sites": [["Pr", "6h", 0.0338, 0.385, 0.25], ["Ga", "6g", 0.8082, 0, 0], ["Ge", "4f", "1/3", "2/3", 0.0045], ["O", "2c", "1/3", "2/3", 0.25], ["O", "6g", 0.1784, 0, 0], ["O", "12i", 0.1589, 0.5014, 0.5385], ["S", "6h", 0.0186, 0.688, 0.25]], "relaxed_in": "LDA", "starting_structure": "a measured one, from a paper's table", "before_relaxation": {"space_group": "P-62c", "cell": {"a": 10.092, "c": 7.425}, "sites": [["Pr", "6h", 0.0239, 0.3814, 0.25], ["Ga", "6g", 0.8094, 0, 0], ["Ge", "4f", "1/3", "2/3", 0.0114], ["O", "2c", "1/3", "2/3", 0.25], ["O", "6g", 0.1764, 0, 0], ["O", "12i", 0.16, 0.5033, 0.5342], ["S", "6h", 0.0163, 0.6903, 0.25]]}}, "values": {"volume_Å3_per_atom": 14.91, "density_g_per_cm3": 5.48, "formation_energy_eV_per_atom": -2.355, "band_gap_eV": 3.12, "magnetic_order_without_4f_moments": "none"}, "notes_on_the_results": {"notes": ["Relaxed Pr₃Ga₃Ge₂O₁₀S₃: space group P-62c, 42 atoms in the primitive cell, 14.91 Å³ per atom, 5.48 g/cm³", "Neighbours: Pr has 7 O at 2.33 to 2.89 Å and 2 S at 3.07 and 3.09 Å [1 more S at 3.84 Å]. Ga has 2 O at 1.84 Å (113° apart) and 2 S at 2.24 Å [GaO₂S₂ tetrahedron, angles 105 to 113°]. Ge has 4 O (3 at 1.72 and 1 at 1.79 Å) [GeO₄, with angles of 101 and 117°]. O1 has 2 Ge at 1.79 Å (180° apart) and 3 Pr at 2.89 Å. O2 has 2 Ga at 1.84 Å (127° apart) and 2 Pr at 2.64 Å. O3 has 1 Ge at 1.72 Å and 2 Pr at 2.33 and 2.43 Å. S has 2 Ga at 2.24 Å (109° apart) and 2 Pr at 3.07 and 3.09 Å. The shortest Ga–Ga distance is 3.31 Å, Pr–Ge 3.41 Å, Pr–Ga 3.54 Å, Ge–Ge 3.59 Å and Pr–Pr 3.70 Å.", "Formation energy: −2.355 eV per atom, from double hcp Pr (space group P6_3/mmc), α-Ga (space group Cmce), Ge (space group Fd-3m), O₂ molecules and orthorhombic S₈ (space group Fddd).", "Holding 4f in the core can leave false steps in formation energy against La and Lu, which keep it in the valence. We haven't measured them in LDA. A frozen 4f shell overstates the lanthanides' contraction. In our r²SCAN tests against measured cells, insulators' volumes were typically 2% too large with Pr or Nd and 1 to 2% too small with Dy to Tm, against 0.5% too large with Y, La or Lu. Pr's filled 4f level can really lie above the anions' bands, and narrow the gap greatly. Pr₂O₃'s measured optical gap is 3.9 eV (quoted by Boust et al., arXiv:2110.00400), while in our test HSE06 gave 5.3 with that shell frozen.", "Magnetism: no moments survive from a start with parallel spins. Pr's 4f moment is left out, since its 4f electrons are held in the core.", "Band gap (LDA): 3.12 eV. Whether it is direct is left open, since the calculated cell is nearly 2 copies of a smaller one, whose bands it folds together."]}, "run_times": {"this_calculation": ["The learned potential PET-OMat, first guess at the structure, which DFT may not use (42 atoms): 14 s on 4 vCPUs (AMD EPYC).", "Our DFT code, LDA single point, 2 runs (42 atoms): 50 s (80 k-points) and 1.8 min (36 k-points, spin-polarised) on 4 vCPUs (AMD EPYC).", "Our DFT code, LDA relaxation (42 atoms, 36 k-points, 7 steps): 1.9 min on 16 vCPUs (Intel Xeon).", "Our DFT code, LDA single point with band energies, 3 runs (42 atoms, 36 k-points): from 26 s (bands at 14 k-points) to 70 s (bands at 40 k-points) on 16 vCPUs, summing to 2.2 min.", "Together these used 76 vCPU-minutes."]}}